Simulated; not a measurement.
{"formula": "C14H32Gd2O28", "space_group": "P-1", "property": "orbital make-up of the electronic states", "method": {"name": "r²SCAN+rVV10, with Löwdin's projections of the states", "program": "our DFT code", "known_error": "In our tests on 61 crystals, our DFT code and VASP agreed within 0.05 eV on a centre and 1 point on a share nine times in ten, but another choice of orbitals often changes a share by 10 to 60% of itself, and typically moves a centre by 0.1 eV, or by 0.3 for an early metal's d and 0.7 for a metal's p."}, "notes": ["Our DFT code projects the states on free atoms' orbitals, made orthogonal by Löwdin's method, and our own script averages over energy, so counts and shares are approximate.", "A shell's centre is the mean energy of the middle 80% of its filled states, over all its element's atoms, and its marks are the means around their 10% and 90% points. Its count includes its share of the bonds, so a formally empty shell has one too.", "What a shell has below the lowest energy that is counted, as in the 2s bands of N, O and F, is left out, so its count can be short.", "r²SCAN puts Gd's filled 4f states about 3 eV too high, and its empty ones too low.", "Energies are from the valence-band top, and states are counted down to −12 eV. A shell may have gaps between its marks, so its centre is a mean and needn't be a level. Weight in a distant band can pull a mark far out, and the centre too.", "The shares of the highest filled and the lowest empty state are means over any states that are degenerate with them. Those within 0.3 eV can differ, since a flatter band nearby can outweigh that state.", "The rest of the states lies in shells that aren't named, such as most elements' outer s, or in no orbital, as between the atoms. Most metals' empty p shells aren't projected on, so their neighbours' counts and shares take in part of that weight.", "The d shell of Gd is wide enough to take in part of the neighbours' states, so its weight in the filled states can be too high.", "These states are calculated without spin–orbit coupling, which would split Gd 4f.", "The remaining notes are on the crystal's structure and ground state.", "The gap in r²SCAN+rVV10 is typically 20 to 30% too narrow, by our tests.", "r²SCAN+rVV10 can choose the wrong magnetic order, or give one to a crystal that really has none."], "caution": "The crystal's structure or ground state is in some doubt; see the notes after the results.", "structure": {"cell": {"a": 6.078, "b": 8.679, "c": 12.982, "alpha": 100.67, "beta": 101.69, "gamma": 96.91}, "sites": [["Gd", "2i", 0.2511, 0.2226, 0.224], ["H", "2i", 0.0613, 0.7514, 0.426], ["H", "2i", 0.1552, 0.64, 0.9976], ["H", "2i", 0.1173, 0.3554, 0.789], ["H", "2i", 0.1757, 0.1136, 0.6848], ["H", "2i", 0.1807, 0.9272, 0.3149], ["H", "2i", 0.1663, 0.3183, 0.4538], ["H", "2i", 0.2138, 0.5189, 0.0688], ["H", "2i", 0.2522, 0.9831, 0.5191], ["H", "2i", 0.3003, 0.591, 0.5005], ["H", "2i", 0.3697, 0.495, 0.7435], ["H", "2i", 0.2843, 0.4559, 0.8942], ["H", "2i", 0.3501, 0.758, 0.8579], ["H", "2i", 0.366, 0.2231, 0.8741], ["H", "2i", 0.4232, 0.3087, 0.6027], ["H", "2i", 0.46, 0.2082, 0.0306], ["H", "2i", 0.4656, 0.8965, 0.1112], ["C", "2i", 0.0511, 0.9297, 0.0185], ["C", "2i", 0.0795, 0.9527, 0.5302], ["C", "2i", 0.0906, 0.991, 0.6508], ["C", "2i", 0.2324, 0.8842, 0.7073], ["C", "2i", 0.2488, 0.5952, 0.2896], ["C", "2i", 0.3964, 0.5109, 0.4591], ["C", "2i", 0.4653, 0.576, 0.3668], ["O", "2i", -0.0023, 0.7979, 0.9534], ["O", "2i", 0, 0.2134, 0.5105], ["O", "2i", 0.1313, 0.0305, 0.3292], ["O", "2i", 0.1354, 0.7967, 0.7577], ["O", "2i", 0.158, 0.7165, 0.313], ["O", "2i", 0.1686, 0.4847, 0.2085], ["O", "2i", 0.1809, 0.9588, 0.1108], ["O", "2i", 0.2573, 0.5639, 0.0116], ["O", "2i", 0.2607, 0.3607, 0.4086], ["O", "2i", 0.2793, 0.3867, 0.8231], ["O", "2i", 0.3893, 0.1275, 0.9027], ["O", "2i", 0.4267, 0.5399, 0.6862], ["O", "2i", 0.4349, 0.8915, 0.6988], ["O", "2i", 0.4948, 0.2547, 0.1095]], "relaxed_in": "r²SCAN+rVV10", "starting_structure": "a measured one from the Crystallography Open Database"}, "values": {"filled_shells": {"Gd 5d": {"electrons_per_atom": 1.1, "centre_eV": -3.57, "lower_mark_eV": -7.2, "upper_mark_eV": -0.8}, "Gd 4f": {"electrons_per_atom": 7.0, "centre_eV": -2.14, "lower_mark_eV": -2.4, "upper_mark_eV": -1.7}, "H 1s": {"electrons_per_atom": 0.4, "centre_eV": -5.93, "lower_mark_eV": -8.7, "upper_mark_eV": -2.2}, "C 2p": {"electrons_per_atom": 2.2, "centre_eV": -5.51, "lower_mark_eV": -9.3, "upper_mark_eV": -1.5}, "O 2p": {"electrons_per_atom": 4.8, "centre_eV": -3.21, "lower_mark_eV": -7.2, "upper_mark_eV": -0.5}}, "shares_within_0.3_eV_of_the_valence_band_top_percent": {"O 2p": 76, "C 2p": 17, "H 1s": 1, "Gd 5d": 1, "Gd 4f": 1, "the rest": 5}, "shares_within_0.3_eV_of_the_conduction_band_bottom_percent": {"C 2p": 46, "O 2p": 43, "Gd 4f": 3, "Gd 5d": 2, "H 1s": 1, "the rest": 4}, "shares_of_the_highest_filled_state_percent": {"O 2p": 73, "C 2p": 19, "H 1s": 2, "Gd 4f": 1, "the rest": 5}, "shares_of_the_lowest_empty_state_percent": {"C 2p": 45, "O 2p": 42, "Gd 4f": 6, "Gd 5d": 2, "H 1s": 1, "the rest": 4}, "other_spins_edge_below_the_valence_band_top_eV": 0.01, "other_spins_edge_above_the_conduction_band_bottom_eV": 0.04, "top_and_bottom_have_opposite_spins": true}, "ground_state": {"method": "r²SCAN+rVV10", "program": "our DFT code", "energy_above_hull_meV_per_atom": 91, "magnetic_order": "ferromagnetic", "kind_of_order_is_decided_in_this_method": false}, "notes_on_the_results": {"notes": ["The remaining notes are on the crystal's structure and ground state.", "The magnetic order is undecided, since the lowest states are too close to rank with confidence."]}, "run_times": {"this_property": ["Our DFT code, r²SCAN+rVV10 single point with density of states (76 atoms, 45 k-points, 350-point k-mesh for the density of states, spin-polarised): 10 min on 16 vCPUs (AMD EPYC)."]}}